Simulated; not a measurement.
{"formula": "Y6Zn23", "space_group": "Fm-3m", "property": "surface energy and work function", "of": {"face": "(1 0 0)", "terminations": ["Y4Zn3, with 4 Zn at 1.56 Å beneath it as cut", "4 Zn, with 4 Zn at 0.61 Å and Y at 1.06 Å beneath it as cut"]}, "method": {"name": "r²SCAN on a slab", "program": "dft", "known_error": "In our r²SCAN tests, work functions were 0.2 eV too low on average and up to 0.7 (37 faces of 16 crystals), and five elements' mean surface energies within 21% of measurement; compounds' are untested."}, "notes": ["The surface stress is rough: in our test on one face of a metal, it went from 0.8 to 1.9 N/m with the mesh and the thickness.", "The cut breaks 25.3 Y–Zn (3.05 to 3.18 Å), 20.3 Zn–Zn (2.57 to 3.11 Å) and 5.1 Y–Y (3.70 Å) bonds per nm², for the two new faces together.", "The slab's two sides differ, so its energy and stress are their means, and any pair of numbers is in the order of the terminations.", "The slab is bare and stoichiometric. A learned potential (PET-OMat) chose its cut and starting positions, from which r²SCAN relaxed it, with its middle held. A reconstruction may have been missed, and no other thickness was tried."], "values": {"mean_surface_energy_J_per_m2": 1.29, "work_function_eV": [3.42, 4.15], "mean_tensile_surface_stress_averaged_over_directions_N_per_m": 1.5, "outer_atoms_move_out_from_slab_middle_A": [{"Y": 0.05, "Zn": {"least": -0.3, "greatest": 0.14}}, {"Zn": -0.2}]}, "structure": {"cell": {"a": 12.565}, "sites": [["Y", "24e", 0.2915, 0, 0], ["Zn", "4a", 0, 0, 0], ["Zn", "24d", 0, 0.25, 0.25], ["Zn", "32f", 0.1239, 0.1239, 0.1239], ["Zn", "32f", 0.3277, 0.3277, 0.3277]], "relaxed_in": "r²SCAN", "starting_structure": "a calculated one from the Materials Project", "slab": {"atoms": 58, "thickness_A": 12.6, "surface_cell": {"a": 8.88, "b": 8.88, "gamma": 90.0}}}, "ground_state": {"method": "r²SCAN", "program": "dft", "energy_above_hull_meV_per_atom": 19, "magnetic_order": "none"}, "notes_on_the_results": {"notes": ["Another cut of this face gives 1.32 J/m², as the mean of its two sides."]}, "run_times": {"this_property": ["The learned potential PET-OMat, first guess at the structure, which DFT may not use (29 atoms): 7 s on 4 vCPUs (AMD EPYC).", "The learned potential PET-OMat, screening and relaxations of candidate slabs, 4 runs: from 46 s (at most 112 atoms, 1 face) to 1.7 min (at most 169 atoms, 3 faces) on 16 vCPUs, summing to 4.9 min.", "r²SCAN relaxation in a fixed cell, 6 runs (cell with vacuum): from 28 s (58 atoms, 25 k-points, 5 steps) to 6.5 min (87 atoms, 15 k-points, 6 steps) on 16 vCPUs, summing to 15 min.", "r²SCAN single point, 9 runs: from 30 s (58 atoms, 49 k-points, cell with vacuum) to 6.1 min (87 atoms, 35 k-points, cell with vacuum) on 16 vCPUs, summing to 20 min.", "Together these used 11 vCPU-hours.", "These runs were for 6 cuts of its faces together."]}}